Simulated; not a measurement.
{"formula": "Na2TlSnBr6", "space_group": "R3", "property": "magnetic ground state among collinear orders", "method": {"name": "r²SCAN+rVV10", "program": "dft", "known_error": "On insulators without a U in our tests, it told rightly whether a magnet has a net moment or is an antiferromagnet in 124 of 135, missed measured ordered moments by 0.4 μB on average, and gave an order to 9 of 22 that really have none. Its competing phases and elements may have used any of our builds. Put on one zero, their energies agreed within 0.13 meV per atom in nine of ten, but about one magnetic run in fifty ended in another state."}, "notes": ["The moments are spins alone, and a site's is that within a sphere whose radius is about 0.4 of its atom's shortest bond.", "A label such as Br1 counts that element's sites, in the structure's order.", "The values with spin–orbit coupling rest on a further run, with no atom moved and the spins started along c. All the others leave it out."], "caution": "Some of these results are doubtful; see the notes after them.", "values": {"magnetic_order": "antiferromagnetic", "kind_of_order_is_decided_in_this_method": true, "net_moment_μB_per_formula_unit": 0.0, "site_moments_μB": {"Sn": [0.22, -0.22], "Br1": [0.08, -0.08], "Br2": [0.07, -0.07]}, "with_spin_orbit": {"sizes_of_spin_moments_μB": {"Sn": 0.22}}, "without_it_on_the_same_k_points": {"sizes_of_spin_moments_μB": {"Sn": 0.23}}, "list_of_orders": [{"order": "the ground state's order (spins opposed in 2/3 of the Sn–Sn pairs at 7.40 Å and 1/3 at 8.01 Å)", "energy_meV_per_magnetic_atom": -6.8}, {"order": "spins opposed in none of the Sn–Sn pairs at 7.40 Å and all at 8.01 Å", "energy_meV_per_magnetic_atom": -4.6}, {"order": "spins opposed in 2/3 of the Sn–Sn pairs at 7.40 Å and 2/3 at 8.01 Å", "energy_meV_per_magnetic_atom": -2.9}, {"order": "parallel spins", "energy_meV_per_magnetic_atom": 0}]}, "structure": {"cell": {"a": 7.395, "c": 20.386}, "sites": [["Na", "3a", 0, 0, 0], ["Na", "3a", 0, 0, 0.4834], ["Tl", "3a", 0, 0, 0.1892], ["Sn", "3a", 0, 0, 0.6732], ["Br", "9b", 0.011, 0.6595, 0.4139], ["Br", "9b", 0.0451, 0.3132, 0.5876]], "relaxed_in": "r²SCAN+rVV10", "starting_structure": "a calculated one from the Alexandria database"}, "ground_state": {"method": "r²SCAN+rVV10", "program": "dft", "energy_above_hull_meV_per_atom": 88}, "notes_on_the_results": {"notes": ["By their coarse meshes of k-points, the list's energies can be several meV off.", "Spins are opposed in 2/3 of the Sn–Sn pairs at 7.39 Å and in 1/3 at 8.03 Å. The spins form alternating (101) layers, 6.1 Å apart. With its spins parallel, the net moment is 0.97 μB per formula unit, which counts the spin outside the spheres too.", "This is the lowest state found from five collinear starts. The list's distances and energies, per Sn, are from rougher runs with fewer k-points, on the structure relaxed from parallel spins. With the two compared states relaxed and with the full k-points, this state lies 9.1 meV per Sn below parallel spins. The list leaves out the state without moments, which lies at +49.", "In r²SCAN+rVV10, a gap as narrow as this crystal's is often half the real one, or less."]}}